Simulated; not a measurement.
{"formula": "Ta3Fe2Ru", "space_group": "P4/mmm", "property": "orbital make-up of the electronic states", "method": {"name": "r²SCAN, with Löwdin's projections of the states", "program": "our DFT code", "known_error": "In our tests on 61 crystals, our DFT code and VASP agreed within 0.05 eV on a centre and 1 point on a share nine times in ten, but another choice of orbitals often changes a share by 10 to 60% of itself, and typically moves a centre by 0.1 eV, or by 0.3 for an early metal's d and 0.7 for a metal's p."}, "notes": ["Our DFT code projects the states on free atoms' orbitals, made orthogonal by Löwdin's method, and our own script averages over energy, so counts and shares are approximate.", "A shell's centre is the mean energy of the middle 80% of its filled states, over all its element's atoms, and its marks are the means around their 10% and 90% points. Its count includes its share of the bonds, so a formally empty shell has one too.", "Energies are from the Fermi level, and states are counted down to −12 eV, or −17 for Ta 5d. A shell may have gaps between its marks, so its centre is a mean and needn't be a level. Weight in a distant band can pull a mark far out, and the centre too.", "Densities of states are of both spins, and are converged to about 5%, except beside narrow peaks and in dips. Those at the Fermi level are averaged over about 0.1 eV, so beside a steep edge they take in its tail.", "The rest of the states lies in shells that aren't named, such as most elements' outer s, or in no orbital, as between the atoms. Most metals' empty p shells aren't projected on, so their neighbours' counts and shares take in part of that weight.", "These states are calculated without spin–orbit coupling, which would split Ta 5d.", "The remaining notes are on the crystal's structure and ground state.", "r²SCAN puts the magnetic metals Cr, Fe and Co too low in energy beside many of their compounds, so one that has been made can seem unstable, most of all where that element is among its competing phases.", "r²SCAN can give a metal moments that are too large, or that the real one lacks, and can choose the wrong order."], "structure": {"cell": {"a": 3.087, "c": 9.356}, "sites": [["Ta", "1a", 0, 0, 0], ["Ta", "2g", 0, 0, 0.324], ["Fe", "2h", 0.5, 0.5, 0.1679], ["Ru", "1d", 0.5, 0.5, 0.5]], "relaxed_in": "r²SCAN", "starting_structure": "a calculated one from the Alexandria database"}, "values": {"filled_shells": {"Ta 5d": {"electrons_per_atom": 4.0, "centre_eV": -3.02, "lower_mark_eV": -5.1, "upper_mark_eV": -0.8}, "Fe 3d": {"electrons_per_atom": 6.8, "centre_eV": -2.3, "lower_mark_eV": -4.1, "upper_mark_eV": -0.8}, "Ru 4d": {"electrons_per_atom": 7.3, "centre_eV": -3.52, "lower_mark_eV": -5.3, "upper_mark_eV": -1.7}}, "states_at_the_fermi_level_per_eV_per_atom": 0.58, "mean_states_per_eV_per_atom_in_ranges_from_the_fermi_level": {"−1.5 to 0 eV": 0.77, "−0.3 to 0 eV": 0.55, "0 to 0.3 eV": 0.64, "0 to 1.5 eV": 0.91}, "shares_at_the_fermi_level_percent": {"Ta 5d": 52, "Fe 3d": 26, "Ru 4d": 9, "the rest": 13}, "states_at_the_fermi_level_per_eV_per_atom_of_its_element": {"Ta 5d": 0.61, "Fe 3d": 0.45, "Ru 4d": 0.32}}, "ground_state": {"method": "r²SCAN", "program": "our DFT code", "energy_above_hull_meV_per_atom": 26, "magnetic_order": "ferromagnetic"}, "notes_on_the_results": {"notes": ["Within 1.5 eV of the Fermi level the density of states, per eV and atom and averaged over about 0.1 eV, is highest (1.09) at +0.60 eV. Within 1.5 eV of the Fermi level it is lowest (0.51) at −0.30 eV."]}, "run_times": {"this_property": ["Our DFT code, r²SCAN single point with density of states (6 atoms, 576 k-points, 3,087-point k-mesh for the density of states, spin-polarised): 56 s on 16 vCPUs (Intel Xeon)."]}}